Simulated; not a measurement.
{"formula": "Ag3UI2Br6", "space_group": "C2/m", "property": "effective masses", "method": {"name": "r²SCAN+U without spin–orbit coupling or phonons, as the bare bands' conductivity masses, averaged over each edge's carriers at 300 K", "program": "The DFT code and BoltzTraP2 26.3.1", "known_error": "We have no test on magnets or on bands as narrow as its electrons', whose masses depend strongly on the functional and the U, and whose real carriers often hop as small polarons."}, "notes": ["A carrier's mass is the harmonic mean over directions.", "The distance to the next band is the least at one k-point, among the states within 0.1 eV of the edge.", "The moments are held in their order, which a real crystal may have lost at 300 K. Another order, even of nearly the same energy, can halve or double a heavy mass.", "Values are capped at 50 mₑ. A heavier mass is only rough, and the interpolation's noise can make it far too light.", "These masses can depend strongly on the U, and with the same U two codes differed by a quarter in one of our tests. Real carriers in such a crystal may hop as small polarons, which are left out.", "In reality an actinide's 5f bands are much changed by spin–orbit coupling and by correlation, which are left out, so the figures for any edge that is made of them are only a rough guide.", "The remaining notes are on the crystal's structure and ground state.", "The ground state's moments on uranium are the spins alone, without the orbital moments that spin–orbit coupling brings. The real moments on uranium, and their order, may be quite different, or they may vanish.", "In our tests on UO₂, CeO₂ and CeF₃, the gap in r²SCAN+U was about 1 to 3 eV too narrow (against the measured gaps in Chen and Kaltsoyannis, J. Phys. Chem. C 126, 11426, 2022; Lukens et al., Chemical Science, 2023; and Itoh et al., Journal of Luminescence, 2009).", "r²SCAN+U can choose the wrong magnetic order, or give one to a crystal that really has none."], "caution": "Some of these results are doubtful; see the notes after them.", "values": {"electron_mass_mₑ": 9.8, "electron_masses_by_direction_mₑ": {"along b": 3.8, "at 2° from c": 26, "at 2° from the normal to the bc plane": "over 50"}, "electron_density_of_states_mass_mₑ": 9.1, "effective_density_of_conduction_states_at_300_K_per_cm3": 6.9e+20, "distance_to_the_next_conduction_band_of_its_spin_eV": 0.0, "hole_mass_mₑ": 1.3, "hole_masses_by_direction_mₑ": {"along b": 0.8, "at 18° from the normal to the bc plane": 1.3, "at 18° from c": 3.5}, "hole_density_of_states_mass_mₑ": 1.4, "effective_density_of_valence_states_at_300_K_per_cm3": 4.1e+19, "distance_to_the_next_valence_band_of_its_spin_eV": 0.06}, "structure": {"cell": {"a": 15.022, "b": 8.268, "c": 6.571, "beta": 99.44}, "sites": [["Ag", "2a", 0, 0, 0], ["Ag", "4f", 0.25, 0.25, 0.5], ["U", "2d", 0, 0.5, 0.5], ["I", "4i", 0.1699, 0, 0.243], ["Br", "4i", 0.368, 0, 0.7388], ["Br", "8j", 0.0855, 0.265, 0.7436]], "relaxed_in": "r²SCAN+U (U = 1 eV on uranium)", "starting_structure": "a calculated one from the Alexandria database"}, "ground_state": {"method": "r²SCAN+U", "program": "dft", "energy_above_hull_meV_per_atom": 31, "magnetic_order": "antiferromagnetic", "kind_of_order_is_decided_in_this_method": false}, "notes_on_the_results": {"notes": ["Electrons: 3.75 mₑ along b, 26.4 at 2° from c and 310 at 2° from the normal to the bc plane, with a harmonic mean of 9.75. Their density-of-states mass, with all bands and valleys, is 9.11 mₑ. At the edge's own wavevector, the next band of its spin lies 0.04 eV higher. Among the states within 0.1 eV of the edge, that vertical distance falls to zero.", "The gap of these bands, 0.62 eV, is well under HSE06's, 1.49, so their edges may be other states than the real ones, or have other shapes.", "The magnetic cell is twice as large as the crystal's primitive cell. That folds the bands, so the next band can be the same one, brought from another wavevector.", "The remaining notes are on the crystal's structure and ground state.", "The magnetic order is undecided, since the lowest states are too close to rank with confidence.", "The ground state's band edges weren't searched for again with spin–orbit coupling, so its gap with that may be too wide."]}, "run_times": {"this_property": ["r²SCAN+U single point with band energies, 8 runs (24 atoms, 48 k-points, spin-polarised): from 42 s (bands at 18 k-points) to 6.7 min (bands at 160 k-points) on 16 vCPUs, summing to 25 min.", "BoltzTraP2, band interpolation and Boltzmann transport (24 atoms, 18 bands, 451 irreducible k-points): 11 s on 4 vCPUs (Intel Xeon).", "Together these used 6.5 vCPU-hours."]}}